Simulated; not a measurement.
{"formula": "La2Ni7Al12", "space_group": "P-6", "property": "Bader charges", "method": {"name": "r²SCAN, with Bader's analysis of the density", "program": "our DFT code", "known_error": "In our tests on over 100 crystals, our DFT code's and VASP's mean charges of an element differed by 0.01 e in the median, and by about 0.3 e at most, in perchlorates, where our DFT code's match a calculation with all the electrons."}, "notes": ["Sites are numbered by element in the order of the structure's list, and are given only where an element's atoms differ by 0.05 e or more.", "A Bader charge is not an oxidation state: in a salt it's usually smaller, and in an alloy it also counts how the atoms share the space.", "Our own script averages the atoms' charges, and gives any maximum of the density on a bond between two like atoms of a non-metal or metalloid to those atoms.", "Electrons between the atoms, as in an electride, count as an atom's unless the density has a maximum there."], "structure": {"cell": {"a": 9.568, "c": 4.065}, "sites": [["La", "1a", 0, 0, 0], ["La", "1d", "1/3", "2/3", 0.5], ["Ni", "1e", "2/3", "1/3", 0], ["Ni", "3j", 0.0136, 0.452, 0], ["Ni", "3k", 0.2538, 0.2459, 0.5], ["Al", "3j", 0.145, 0.7592, 0], ["Al", "3j", 0.383, 0.2102, 0], ["Al", "3k", 0.0171, 0.2792, 0.5], ["Al", "3k", 0.5493, 0.4181, 0.5]], "relaxed_in": "r²SCAN", "starting_structure": "a calculated one from the Alexandria database"}, "values": {"mean_charges_e": {"La": 1.39, "Ni": -2.63, "Al": 1.3}, "charges_of_unlike_sites_e": {"Ni1": -2.63, "Ni2": -2.16, "Ni3": -3.1, "Al1": 1.11, "Al2": 1.55, "Al3": 1.23, "Al4": 1.33}, "mean_basin_volumes_Å3": {"La": 21.1, "Ni": 23.8, "Al": 9.4}}, "ground_state": {"method": "r²SCAN", "program": "our DFT code", "energy_above_hull_meV_per_atom": 70, "magnetic_order": "none"}, "run_times": {"this_property": ["Our DFT code, r²SCAN single point with Bader charges (21 atoms, 324 k-points): 37 s on 16 vCPUs (AMD EPYC)."]}}